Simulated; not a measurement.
{"formula": "Zr6FeCu", "space_group": "I4/mmm", "property": "magnetic moments under pressure", "method": {"name": "r²SCAN, from cells of slightly less and more volume with the shape and atoms relaxed, at 0 K", "program": "dft", "known_error": "In our tests of r²SCAN on three strongly magnetic metals, the net moment's fall with pressure was within 12% of the measured one in two of them, but three times too small in YFe₂, and in 29 crystals whose d ln m/d ln V was 1 or more, another meta-GGA found no magnetic order in half, and typically differed by a factor of two in the rest."}, "notes": ["The remaining notes are on the crystal's structure and ground state.", "r²SCAN puts the magnetic metals Cr, Fe and Co too low in energy beside many of their compounds, so one that has been made can seem unstable, most of all where that element is among its competing phases.", "r²SCAN can give a metal moments that are too large, or that the real one lacks, and can choose the wrong order."], "values": {"log_moment_slope_with_log_volume": 1.96, "hydrostatic_bulk_modulus_GPa": 105}, "structure": {"cell": {"a": 4.577, "c": 15.212}, "sites": [["Zr", "4e", 0, 0, 0.2483], ["Zr", "8g", 0, 0.5, 0.1069], ["Fe", "2a", 0, 0, 0], ["Cu", "2b", 0, 0, 0.5]], "relaxed_in": "r²SCAN", "starting_structure": "a calculated one from the Alexandria database"}, "ground_state": {"method": "r²SCAN", "program": "dft", "energy_above_hull_meV_per_atom": 61, "magnetic_order": "antiferromagnetic"}, "notes_on_the_results": {"notes": ["With 2% less and more volume (steps of 0.02 in ln V), and the shape and atoms relaxed, in the same magnetic order, the pressure changes by +2.18 and −2.03 GPa, which is a bulk modulus of 105 GPa. Each 1% of volume changes a by 0.30% and c by 0.41%.", "The integral of the spin density's size, which is 0.31 μB per atom, changes by −3.89% when squeezed and by +3.94% when stretched, so d ln m/d ln V is 1.96."]}, "run_times": {"this_property": ["r²SCAN relaxation in a fixed cell, 6 runs (16 atoms, 288 k-points, spin-polarised): from 42 s (1 step) to 80 s (3 steps) on 16 vCPUs, summing to 6.0 min."]}}